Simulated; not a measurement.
{"formula": "PaI2Br", "space_group": "Imm2", "property": "effective masses", "method": {"name": "r²SCAN+rVV10 without spin–orbit coupling or phonons, as the bare bands' conductivity masses, averaged over each edge's carriers at 300 K", "program": "The DFT code and BoltzTraP2 26.3.1", "known_error": "We have no test on magnets or on bands as narrow as its holes', whose masses depend strongly on the functional, and whose real carriers often hop as small polarons."}, "notes": ["A carrier's mass is the harmonic mean over directions.", "The distance to the next band is the least at one k-point, among the states within 0.1 eV of the edge.", "The moments are held in their order, which a real crystal may have lost at 300 K. Another order, even of nearly the same energy, can halve or double a heavy mass.", "Values are capped at 50 mₑ. A heavier mass is only rough, and the interpolation's noise can make it far too light.", "In reality an actinide's 5f bands are much changed by spin–orbit coupling and by correlation, which are left out, so the figures for any edge that is made of them are only a rough guide.", "The remaining notes are on the crystal's structure and ground state.", "Few compounds of Pa have been made, so a missing competing phase is likelier than usual.", "A partly filled 5f shell has several states in r²SCAN, and a calculation can end in one that is up to 0.1 eV per atom above the lowest, with another gap and another ranking of the magnetic orders.", "r²SCAN puts the filled 5f levels of protactinium too high and the empty ones too low, so the real gap may be much wider than r²SCAN's, as it was by 1.5 to 2 eV in our tests of three dioxides.", "The ground state's two gaps alone don't show whether spin–orbit coupling has inverted the bands.", "With spin–orbit coupling a gap in r²SCAN+rVV10 is usually too narrow, unless the bands are inverted, so it needn't be nearer the real one than the gap without.", "r²SCAN+rVV10 can choose the wrong magnetic order, or give one to a crystal that really has none."], "caution": "Some of these results are doubtful; see the notes after them.", "structure": {"cell": {"a": 3.914, "b": 11.015, "c": 6.959}, "sites": [["Pa", "2a", 0, 0, 0], ["I", "4d", 0, 0.3144, 0.3083], ["Br", "2b", 0, 0.5, 0.8109]], "relaxed_in": "r²SCAN+rVV10", "starting_structure": "a calculated one from the Alexandria database"}, "values": {"electron_mass_mₑ": 1.9, "electron_masses_by_direction_mₑ": {"along a": 0.76, "along c": 7.1, "along b": 10}, "electron_density_of_states_mass_mₑ": 2.9, "effective_density_of_conduction_states_at_300_K_per_cm3": 1.2e+20, "distance_to_the_next_conduction_band_of_its_spin_eV": 0.0, "hole_mass_mₑ": 34, "hole_masses_by_direction_mₑ": {"along b": 18, "along a": 38, "along c": "over 50"}, "hole_density_of_states_mass_mₑ": 19, "effective_density_of_valence_states_at_300_K_per_cm3": 2e+21, "distance_to_the_next_valence_band_of_its_spin_eV": 0.26}, "ground_state": {"method": "r²SCAN+rVV10", "program": "dft", "energy_above_hull_meV_per_atom": 37, "magnetic_order": "antiferromagnetic"}, "notes_on_the_results": {"notes": ["Spin–orbit coupling, which is left out, takes much of r²SCAN+rVV10's gap, so the real masses may be far from these, and even several times lighter.", "Holes: 17.8 mₑ along b, 38.2 along a and 200 along c, with a harmonic mean of 34.3. Their density-of-states mass, with all bands and valleys, is 18.6 mₑ. At the edge's own wavevector, the next band of its spin lies 0.45 eV lower. Among the states within 0.1 eV of the edge, that vertical distance falls to about 0.26 eV.", "The gap of these bands, 0.65 eV, is well under HSE06's, 1.14, so their edges may be other states than the real ones, or have other shapes.", "The magnetic cell is twice as large as the crystal's primitive cell. That folds the bands, so the next band can be the same one, brought from another wavevector.", "The remaining notes are on the crystal's structure and ground state.", "The ground state's moments on protactinium are the spins alone, without the orbital moments that spin–orbit coupling brings. The real moments on protactinium, and their order, may be quite different, or they may vanish."]}, "run_times": {"this_property": ["r²SCAN+rVV10 single point with band energies, 6 runs (8 atoms, 144 k-points, spin-polarised): from 21 s (bands at 25 k-points) to 61 s (bands at 320 k-points) on 16 vCPUs, summing to 3.7 min.", "BoltzTraP2, band interpolation and Boltzmann transport (8 atoms, 14 bands, 421 irreducible k-points): 13 s on 4 vCPUs (AMD EPYC).", "Together these used 61 vCPU-minutes."]}}